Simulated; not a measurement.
{"film": "amorphous InGaZnO₄ (cooled at 270 K/ps)", "defect": "one added H", "method": "Plane-wave PAW DFT in VASP 6.6.1, with the potentials In_d, Ga_d_GW, Zn, O and H, at 450 eV, in a periodic amorphous cell of about 72 metal atoms, made self-consistent at the one k-point (¼, ¼, ¼). Each run begins with a rough one in PBEsol, which in a charged cell gives a BRMIX warning, as it starts from neutral atoms. Every run is a single point at a structure that r²SCAN relaxed in our DFT code, in a cell that a learned potential had quenched. A defect's structure is a minimum from a search about one site. It needn't be the lowest there, nor its charge the stable one. The cell has one defect for about 100 O, and a uniform background cancels any charge. Its O are matched to the perfect film's by the least movement, which also names any vacant site, and a distance from the defect is from the nearest of that site and its H. r²SCAN and LAK are meta-GGAs, and HSE06 is a screened hybrid. A quadrupole coupling, as NMR sees it, is C_Q = eQV_zz/h, where V_zz is the largest principal value in size of the electric field gradient at the nucleus, with the atoms at rest and no spin. η is that tensor's asymmetry, from 0 to 1, and near 1 the sign of C_Q means little. Q is 2.85783 for ²H, −25.58 for ¹⁷O, 772 for ¹¹⁵In, 107 for ⁷¹Ga and 122 for ⁶⁷Zn, in mb (Pyykkö, Mol. Phys. 116, 1328, 2018), the last good to 8%. The cores are frozen, so their polarisation is left out. The atoms described are any H, any hydroxyl's O, the nearest metal to any H on metal and, where electrons are trapped, the nearby metal or pair of metals whose spheres gain most s electrons in r²SCAN. Beside an H, those must also match the metals that hold the electrons in our DFT code. If that leaves no O or no metal, the most changed one is added, which is that within 4 Å whose 1s level the defect moves most, up or down. In, Ga and Zn count as bonded to O within 2.65, 2.35 and 2.5 Å, and to H within 2.45, 2.2 and 2.25, and H to O within 1.3.", "film's_making": "The film is modelled by 8 cubic, periodic and stoichiometric cells of 168 atoms, with no surface and no hydrogen of their own. A learned potential cooled each from a melt, at 270 K/ps from 1,900 to 700 K, at no pressure. r²SCAN relaxed the cells to zero pressure, though a cube keeps a shear stress of about 1 GPa, and aged them: it put a vacancy (neutral, and +2) or a proton at each O, or a hydride beside each metal atom, relaxed, undid that and relaxed again, and kept any form that was over 0.04 eV lower with no O–O or metal–metal bond. A wider search can still find lower ones. A sputtered or ALD film isn't made so, and its structure may differ.", "known_errors": "Against PySCF's r²SCAN with all electrons in 11 small molecules, the gradients at In, Ga and Zn were on average 10 to 12% too small with the usual potentials, and 2 to 4% with semicore ones, which free the next s and p shells. With either they were about 4% too small at O, and 3% too large at H. In four cells of amorphous InGaZnO₄, semicore potentials raised In's by 10%, Ga's by 9% and Zn's by 4%. No value here is corrected for that. In five defects' cells with the usual potentials, a cutoff of 600 eV or four k-points moved an element's in r²SCAN by under 1% on average. No larger cell was tried, and no second code has repeated a film.", "lab_check": "Against seven measured couplings of Zn, Ga and O in crystalline oxides and hydroxides, r²SCAN's median miss was 20%, which misses our bar of 15%, LAK's 20% and HSE06's 18%. r²SCAN's were 20 to 26% too small at three Ga, 43% at the one Zn, and up to 17% too large at three O. With semicore potentials, which we tried afterwards, its median miss was 18%. We found none at In or H, or in a film.", "series": "Quadrupole couplings: added H atoms in amorphous InGaZnO₄ (cooled at 270 K/ps)", "cell": {"name": "cell 5, site 122", "atoms_with_no_defect": "In24 Ga24 Zn24 O96", "side_Å": 12.91, "film's_density_g/cm³": 5.75}, "charge": "−1", "hydrogen_is": "H on metal", "atoms_within_4_Å_of_the_defect_or_described_below,_by_their_numbers_in_this_cell,_xyz_in_Å": "H 168: 0.00 0.00 0.00; Zn 48: -1.51 -0.79 -0.12; In 20: 0.86 0.38 1.69; O 167: -1.11 -1.50 -1.91; O 131: -1.12 0.44 2.47; O 88: -1.27 2.46 -0.38; O 94: 1.23 -1.71 1.88; Ga 42: 0.20 -0.62 -2.85; O 128: 2.87 0.66 0.67; In 0: -2.26 1.64 1.27; O 72: 1.38 2.68 -0.91; O 155: -1.95 -2.24 1.07; O 105: -3.15 0.24 0.05; O 156: 1.96 -0.09 -2.55; O 122: 0.52 2.60 1.83; O 75: -0.46 1.08 -3.18; Ga 27: 0.13 3.44 0.29; Zn 69: -0.42 -2.73 2.17; Ga 24: 0.56 2.46 -2.56; Zn 70: 1.73 -3.16 0.20; Ga 37: 3.04 2.30 -0.09; O 127: 3.23 -2.03 -0.60; O 111: 0.06 -3.93 0.62", "about_this_form": ["This form came from a search for H on metal, which usually isn't the lowest at this charge: in r²SCAN a hydroxyl beside a metal–metal bond is often lower.", "The film doesn't go back once this defect is undone, so its changes include a lasting rearrangement."], "nuclei": [{"nucleus": "²H of atom 168", "is": "an H on metal", "neighbours_(and_how_many_O_each_metal_has)": "Zn at 1.71 Å (3 O), In at 1.94 Å (5 O); nearest O at 2.67 and 2.74 Å", "C_Q_MHz": {"r²SCAN": 0.049, "LAK": 0.051, "HSE06": 0.051}, "η": {"r²SCAN": 0.48, "LAK": 0.47, "HSE06": 0.47}}, {"nucleus": "¹⁷O of atom 131", "is": "the most changed O within 4 Å", "neighbours_(and_how_many_O_each_metal_has)": "Zn at 1.98 Å (5 O), In at 2.05 Å (4 O), In at 2.13 Å (5 O)", "from_the_defect_Å": 2.74, "in_the_perfect_film": "Zn at 2.01 Å (4 O), In at 2.02 Å (5 O), In at 2.05 Å (4 O)", "moved_from_there_Å": 1.09, "in_the_perfect_film_in_r²SCAN": {"C_Q_MHz": -4.09, "η": 0.97}, "C_Q_MHz": {"r²SCAN": 5.73, "LAK": 5.37, "HSE06": 6.02}, "η": {"r²SCAN": 0.67, "LAK": 0.71, "HSE06": 0.67}}, {"nucleus": "⁶⁷Zn of atom 48", "is": "the nearest metal to an H on metal", "neighbours": "O at 1.92, 1.95 and 1.97 Å; H at 1.71 Å; nearest metal In at 2.90 Å", "from_the_defect_Å": 1.71, "in_the_perfect_film": "O at 1.90, 1.94, 1.96 and 2.01 Å; nearest metal In at 2.85 Å", "moved_from_there_Å": 0.3, "in_the_perfect_film_in_r²SCAN": {"C_Q_MHz": 19.5, "η": 0.36}, "C_Q_MHz": {"r²SCAN": 14.6, "LAK": 14.6, "HSE06": 14.7}, "η": {"r²SCAN": 0.51, "LAK": 0.53, "HSE06": 0.53}}], "other_atoms_within_4_Å": {"columns": "the atom (and its neighbours), its distance from the defect in Å, C_Q in MHz in the perfect film in r²SCAN, the same here in r²SCAN, LAK and HSE06, and η here in r²SCAN", "rows": ["In 20 (5 O and 1 H, was 5 O) 1.94 281 115 112 121 0.74", "O 167 (InGaZn) 2.67 5.55 4.70 -4.52 4.93 1.00", "O 88 (InGaZn) 2.80 2.90 3.69 3.42 3.86 0.39", "O 94 (InZn3) 2.82 -1.52 -1.42 -1.31 -1.54 0.57", "Ga 42 (4 O) 2.93 15.4 17.1 17.1 17.7 0.68", "O 128 (InGa2) 3.02 6.50 6.37 5.96 6.58 0.46", "In 0 (4 O) 3.07 -280 -225 -224 -242 0.99", "O 72 (Ga3) 3.15 5.04 5.26 5.01 5.40 0.37", "O 155 (Zn4) 3.15 0.67 -1.65 -1.58 -1.70 0.77", "O 105 (In2Zn) 3.16 3.74 4.20 3.87 4.41 0.69", "O 156 (InGa2) 3.22 4.62 4.66 4.41 4.75 0.53", "O 122 (InGa2) 3.22 -4.06 4.98 4.71 5.15 0.74", "O 75 (Ga3) 3.39 5.49 5.45 5.06 5.68 0.53", "Ga 27 (4 O) 3.46 -15.7 -15.6 -15.6 -16.3 0.75", "Zn 69 (4 O) 3.51 17.9 19.0 19.6 19.4 0.40", "Ga 24 (4 O) 3.59 -12.6 -12.8 -12.8 -13.3 0.98", "Zn 70 (4 O) 3.61 42.6 42.6 43.4 43.0 0.57", "Ga 37 (4 O) 3.81 13.9 -17.8 -17.8 -18.5 0.48", "O 127 (InGa2Zn) 3.86 2.90 2.91 2.78 2.90 0.68", "O 111 (GaZn3) 3.98 -3.27 -3.22 -3.09 -3.31 0.38"]}, "run_times": ["r²SCAN ground state, with core levels and field gradients, in VASP, 2 runs (168 to 169 atoms): 610 to 1,080 s each on 16 vCPUs (AMD EPYC, Intel Xeon).", "LAK ground state, with core levels and field gradients, in VASP (169 atoms): 793 s on 16 vCPUs (Intel Xeon).", "HSE06 ground state, with core levels and field gradients, in VASP (169 atoms): 2,775 s on 16 vCPUs (Intel Xeon)."]}